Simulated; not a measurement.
{"formula": "Nb5Ga3", "space_group": "I4/mcm", "property": "vacancy", "of": {"defect": "Nb vacancy", "site": ["Nb", "4b", 0, 0.5, 0.25], "charge": 0}, "method": {"name": "r²SCAN supercell, relaxed in a fixed cell", "program": "dft", "known_error": "In 25 pure metals the vacancy's energy was 0.3 eV from the measured one on average and up to 1.1 eV off; no alloy or metallic compound was checked, and of magnetic compounds only two oxides, whose O vacancies were 0.3 and 0.9 eV too high."}, "notes": ["It is in a supercell of 48 atoms that repeats every 10.3 Å.", "An element's sites are numbered in the order in which the structure lists them."], "caution": "Some of these results are doubtful; see the notes after them.", "values": {"formation_energy_with_its_atom_put_in_its_element_eV": 2.55, "the_same_with_no_atom_moved_eV": 2.8, "element_as": "bcc Nb (space group Im-3m)", "change_of_net_moment_muB": 0.0}, "structure": {"cell": {"a": 10.318, "c": 5.053}, "sites": [["Nb", "4b", 0, 0.5, 0.25], ["Nb", "16k", 0.0759, 0.2207, 0], ["Ga", "4a", 0, 0, 0.25], ["Ga", "8h", 0.1652, 0.6652, 0]], "relaxed_in": "r²SCAN", "starting_structure": "a calculated one from the Materials Project"}, "ground_state": {"method": "r²SCAN", "program": "dft", "energy_above_hull_meV_per_atom": 10, "magnetic_order": "none"}, "notes_on_the_results": {"notes": ["Of the sites that DFT relaxed, the cheapest is Nb1.", "Relaxing moves the nearest atoms: 2 Nb by 0.17 Å inwards; 4 Ga by 0.04 Å inwards.", "A learned potential (PET-OMat) gave DFT its first guesses, and found no other low minimum by pushing the atoms around this vacancy. Also relaxed: Nb2, 0.43 eV higher (its largest move is Ga's 0.11 Å). That comparison is only on the relaxation's coarser k-points.", "The crystal lies above a mixture that has elemental Nb, so Nb's chemical potential in it may be above the element's, which would raise the energy by as much."]}, "run_times": {"this_property": ["The learned potential PET-OMat, relaxations of a supercell with a vacancy (47 atoms, 2 defect positions): 28 s on 16 vCPUs (AMD EPYC).", "r²SCAN relaxation in a fixed cell, 3 runs (3×3×3 k-mesh): from 24 s (48 atoms, 4 steps) to 53 s (47 atoms, 5 steps) on 16 vCPUs (AMD EPYC), summing to 1.7 min.", "r²SCAN single point, 6 runs: from 37 s to 69 s (both of those: 47 atoms, 3×3×3 k-mesh, spin-polarised) on 16 vCPUs (AMD EPYC), summing to 5.2 min.", "r²SCAN single point, 3 runs: from 6 s (16 atoms, 81 k-points) to 86 s (47 atoms, 3×3×3 k-mesh) on 4 vCPUs, summing to 2.4 min.", "Together these used 2.1 vCPU-hours.", "Its runs, timed or not, include those on the perfect crystal, but not any shared ones behind its element's energy."]}}